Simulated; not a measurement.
{"formula": "Ba3EuRu2O9", "space_group": "P6_3/mmc", "property": "a calculation that gave no result", "of": {"calculation": "the spins' linear response", "settings": {"transition": "Curie", "functional": "r2SCAN+U"}}, "method": {"name": "the spins' linear response, for the crystal as relaxed in r²SCAN", "program": "dft"}, "notes": ["The remaining notes are on the crystal's structure and ground state.", "r²SCAN puts Eu's filled 4f levels too high, which narrows the gap of a compound of divalent Eu or closes it, and its volume can be 5% too small. It also binds trivalent Eu too weakly, by about 0.6 eV for each Eu atom beyond its usual error, in our test against measurement.", "Without a U, r²SCAN can turn an insulating oxide or halide with moments into a metal.", "r²SCAN can give a metal moments that are too large, or that the real one lacks, and can choose the wrong order."], "caution": "The crystal's structure or ground state is in some doubt; see the notes after the results.", "structure": {"cell": {"a": 5.938, "c": 14.748}, "sites": [["Ba", "2b", 0, 0, 0.25], ["Ba", "4f", "1/3", "2/3", 0.1025], ["Eu", "2a", 0, 0, 0], ["Ru", "4f", "1/3", "2/3", 0.6619], ["O", "6h", 0.5125, 0.025, 0.25], ["O", "12k", 0.1774, 0.3548, 0.5918]], "relaxed_in": "r²SCAN", "starting_structure": "a calculated one from the Materials Project"}, "ground_state": {"method": "r²SCAN", "program": "dft", "energy_above_hull_meV_per_atom": 0, "magnetic_order": "ferrimagnetic", "kind_of_order_is_decided_in_this_method": false}, "notes_on_the_results": {"notes": ["The calculation in r²SCAN+U (U = 5.4 eV on Eu) gave no ordering temperature. The order doesn't hold on the finer mesh, since some of its spins turn over, so there are no values.", "The remaining notes are on the crystal's structure and ground state.", "Its Eu has a moment of about 6 μB, which marks it as trivalent, or nearly so. The real trivalent ion has no moment in its ground state, since its orbital moment, which is left out here, cancels its spin. r²SCAN also puts its one empty majority-spin 4f level at or just above the Fermi level, which closes any real gap or makes it far too narrow.", "The magnetic order is undecided, since the lowest states are too close to rank with confidence.", "The Ru ions lie on a symmetry axis and, by a rough count from the net moment, may have their d level partly filled, and no run started from a Jahn–Teller distortion that alternates from ion to ion. So r²SCAN could have missed a gap that needs such a distortion, or an order of the orbitals or charges.", "In its magnetic order, a distortion shifts atoms by up to 0.06 Å, which is averaged out in the structure that is given.", "The ground state leaves out spin–orbit coupling, which is strong on Ru, and can change or remove the moments, and with them the order and any gap."]}, "run_times": {"this_calculation": ["r²SCAN+U single point (30 atoms, 50 k-points, spin-polarised, light settings): 18 s on 16 vCPUs (AMD EPYC).", "r²SCAN+U single point with exchange couplings (30 atoms, 243 k-points, spin-polarised): 52 min on 32 vCPUs (AMD EPYC).", "Together these used 28 vCPU-hours."]}}